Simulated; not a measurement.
{"formula": "Y3Bi2As", "space_group": "P-3m1", "property": "optical response and colour of a metal", "method": {"name": "r²SCAN+rVV10", "program": "dft", "known_error": "In our tests on 21 metals, its reflectance near 633 nm missed the measured one by 4 percentage points in the median, but by 19 to 28 in copper, TiN and AuAl₂, and in an earlier test by 38 in VN."}, "notes": ["The spectrum is that of independent particles, without local fields or spin–orbit coupling. The free electrons' damping isn't calculated, but taken as 0.1 eV. The transitions between bands are smeared by 0.1 eV, and their lifetimes, which would smooth peaks and dips, are left out.", "A reflectance is a flat surface's at normal incidence, and the colour is that of its mirror reflection in daylight. They and ε are means over polarisations. The film is free-standing and has that mean ε, and the sunlight is AM1.5G. The sphere is far smaller than the wavelength, and a value for a range is a mean over photon energy.", "The lowest plasmon is taken as the first energy at which ε₁ rises through zero with an ε₂ under 2, or under 5 if that zero is sharp. The strongest peak of energy loss can lie far higher. Over 8 eV ε₁ often grazes zero, so the plasmon can be many eV wide, and another zero could have counted. Its energy hasn't been tested against measurement."], "structure": {"cell": {"a": 4.308, "c": 10.72}, "sites": [["Y", "1a", 0, 0, 0], ["Y", "2d", "1/3", "2/3", 0.3518], ["Bi", "2d", "1/3", "2/3", 0.8255], ["As", "1b", 0, 0, 0.5]], "relaxed_in": "r²SCAN+rVV10", "starting_structure": "a calculated one from the Open Quantum Materials Database"}, "values": {"unscreened_plasma_energy_of_free_electrons_eV": 2.36, "least_unscreened_plasma_energy_over_polarisations_eV": 2.26, "polarisation_of_plasmon_and_onset": "none, as they are those of the mean ε", "lowest_plasmon_eV": 15.43, "interband_onset_eV": null, "reflectance_percent": {"450 nm": 39, "550 nm": 41, "633 nm": 42, "650 nm": 41}, "permittivity_at_633_nm": {"ε1": 11, "ε2": 13}, "interband_ε2": {"0.5 eV": 5.1, "0.75 eV": 5.3, "1 eV": 10, "1.25 eV": 13, "1.5 eV": 11, "2 eV": 13, "3 eV": 11, "5 eV": 9.9}, "colour_CIELAB": {"L*": 70, "a*": 1, "b*": 2, "C*": 2}, "sunlight_absorbed_by_an_opaque_piece_percent": 60, "daylight_through_a_10_nm_film_percent": 32, "width_of_hyperbolic_range_eV": 0.0, "absorption_of_a_small_sphere_in_water_um2_per_um3": {"400 to 700 nm": 12, "700 to 1350 nm": 4.7}, "mean_interband_ε2_from_800_to_2500_nm": 9.3}, "ground_state": {"method": "r²SCAN+rVV10", "program": "dft", "energy_above_hull_meV_per_atom": 28, "magnetic_order": "none"}, "notes_on_the_results": {"notes": ["The free electrons' plasma energy is 2.36 eV (2.4 across c and 2.3 along c). The mean ε₁ first rises through zero at 0.52 eV, but with an ε₂ of 9.1 that is too damped to count as a plasmon. The lowest zero that is sharp, or has little loss, is the plasmon at 15.43 eV.", "Up to 8 eV, the mean ε₂ of the transitions between bands has local peaks of 13 at 1.2 eV, 13 at 2.1 eV and 13 at 4.1 eV. It is already over 1 at 0.3 eV, the lowest energy that is looked at, so no onset is given. A clear window, in which it stays under 1 just above the plasmon, is looked for only where the plasmon lies under 5 eV.", "The absorption of a small sphere of it in water has no strong, clear peak between 0.5 and 5 eV, but rises to 51 μm² per μm³ by 5 eV. The sphere's plasmon needs ε₁ near −3.5 and a small ε₂.", "From 4.53 eV to 4.76 eV, ε₁ is negative for one polarisation and positive for another. But to count as hyperbolic it has to be larger in size than ε₂ in both, and no such range is 0.05 eV wide. Within that stretch it comes nearest at 4.69 eV, where ε is −0.38 + 11i across c and 0.44 + 11i along c.", "The remaining notes are on the crystal's structure and ground state.", "Spin–orbit coupling takes the ground state's density of states at the Fermi level from 0.13 to 0.17 per eV per atom."]}, "run_times": {"this_property": ["r²SCAN+rVV10 single point with independent-particle optics (6 atoms, 400 k-points, 103 bands, k·p interpolation between the k-points): 57 s on 4 vCPUs (AMD EPYC)."]}}